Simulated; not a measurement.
{"material": "amorphous Ta₀.₆Hf₀.₄O₂.₃ on monolayer WS₂", "family": "amorphous insulators on monolayer channels", "design": {"channel": "WS2", "host": "Ta", "guest": "Hf", "share": 0.4, "nitrogen": 0}, "what": "one periodic stack of amorphous Ta₀.₆Hf₀.₄O₂.₃ and monolayer WS₂, with two interfaces", "formula": "Hf13Ta20W12H8O80S24", "method": "A stack is periodic, with one perfect trigonal prismatic sheet of 12 formula units between the two faces of a film of the insulator. The film was melted and quenched alone by the learned potential PET-MAD, with every mass set to 25 u, and four hydrogens on each face, which extra anions balance (two H₂O in an oxide). Restraints kept it within 21 Å, the anions apart, and each hydrogen on an anion near its face. That potential, with D3's dispersion, laid the sheet on the film and set the stack's height. Then r²SCAN+rVV10 relaxed its atoms for up to about eight steps at Γ, and r²SCAN at one other k-point lined up the sheet and the film's middle by the potentials at their atoms. The insulator's edges are medians over 6 cells of the glass alone, which PET-MAD quenched and r²SCAN relaxed. They are from PBE0 with 1/ε∞ of exact exchange, in one snapshot of PET-MAD's zero-point and 300 K vibrations. The sheet is cut from the 2H crystal, as r²SCAN+rVV10 relaxes that. Its edges are the free sheet's in HSE06, each moved as spin–orbit coupling moves r²SCAN's. The code is our DFT code, but for the crystal, the spin–orbit shifts and the glass's ε∞, which are VASP's.", "check_against_measurements": {"summary": "This method failed its check, against 20 barriers for holes by photoemission on MoS₂ and WS₂ of one or more layers. A change of insulator was 1.31 eV off (root mean square), where 0.5 was allowed and predicting no change gives 1.28. The values were 1.0 eV off, and the worst, one each of TiO₂ and ZnO, 2.5 eV. Three changes of channel on silica were 0.95 eV off, against 0.57. Six conduction edges by internal photoemission were from 0.4 eV too low to 1.4 eV too high. These figures are from before hydrogen was tethered to the anions in the melt. The channel's gap, which the barrier for electrons subtracts, is unchecked, as are the density, the permittivity and the bonds.", "properties": {}}, "caveats": ["The barriers rest on the dipoles of the film's faces, which the potential and the assumed amount of hydrogen set, and the standard errors leave that out. The potential feels no long-range field, and nothing keeps a film unpolarised. So a stack's barriers are for the film's middle, between faces whose own can differ by 2 eV. An insulator that is grown on a sheet may meet it quite differently, and its screening of the sheet's gap isn't included.", "A stack has a gap if r²SCAN gives it over 0.3 eV at its one k-point. The others are averaged in, and the mean is unsound if they are the majority.", "By our own rule, a cell is partly crystallised if its cations' strongest Bragg peak is over half a perfect crystal's. Glassy ones have 0.15 to 0.4 of it, and some lie between.", "The hybrid's gaps of these glasses can miss those of real films by about 2 eV either way. Silica's is 9.9 eV against a measured 8.9 (Afanas'ev and Stesmans, 2000).", "The quick quench leaves defects in some films, such as molecules of water, or silicon with under four anions."], "this_stack": {"electron_barrier_ev": 1.468, "hole_barrier_ev": 2.073, "r2scan_gap_at_one_k_point_ev": 2.497}, "mean_of_all_stacks": {"electron_barrier_ev": 1.111, "hole_barrier_ev": 2.431, "percent_with_a_gap": 100.0}, "partly_crystallised": false, "strongest_bragg_peak_of_the_cations": 0.216, "closest_pair_across_without_hydrogen": {"atoms": "S–O", "angstrom": 3.01}, "hydrogens_on_no_anion": 0, "oxygens_with_two_or_more_hydrogens": 1, "quench_ps": 13.8, "structure_from_learned_potential": {"lattice_angstrom": [[10.97, 0.0, 0.0], [-5.485, 9.5, 0.0], [0.0, 0.0, 27.078]], "sites_fractional": [["W", 0.156, 0.6436, 0.059], ["S", 0.8222, 0.3096, 0.0013], ["S", 0.823, 0.3095, 0.1166], ["W", 0.3231, 0.9772, 0.0589], ["S", 0.9897, 0.6437, 0.0017], ["S", 0.9903, 0.643, 0.1171], ["W", 0.1561, 0.1432, 0.0592], ["S", 0.8225, 0.8086, 0.0029], ["S", 0.8227, 0.8105, 0.1177], ["W", 0.3236, 0.4763, 0.0589], ["S", 0.9888, 0.1417, 0.0015], ["S", 0.9895, 0.1437, 0.1169], ["W", 0.4894, 0.8101, 0.0594], ["S", 0.1568, 0.477, 0.0012], ["S", 0.1555, 0.4752, 0.1153], ["W", 0.4895, 0.3097, 0.0593], ["S", 0.1555, 0.976, 0.0017], ["S", 0.1572, 0.9772, 0.117], ["W", 0.6559, 0.6427, 0.0601], ["S", 0.3232, 0.3096, 0.0014], ["S", 0.3228, 0.3105, 0.1168], ["W", 0.8231, 0.9765, 0.0597], ["S", 0.4907, 0.6442, 0.0018], ["S", 0.4881, 0.6435, 0.1171], ["W", 0.6558, 0.1433, 0.0591], ["S", 0.3228, 0.8098, 0.0016], ["S", 0.3229, 0.8111, 0.1164], ["W", 0.823, 0.4767, 0.0593], ["S", 0.4897, 0.1434, 0.0014], ["S", 0.4895, 0.1428, 0.1168], ["W", 0.9894, 0.8095, 0.0598], ["S", 0.6562, 0.4769, 0.0019], ["S", 0.6561, 0.476, 0.1173], ["W", 0.9887, 0.3085, 0.0586], ["S", 0.6565, 0.9764, 0.002], ["S", 0.656, 0.9772, 0.117], ["O", 0.5546, 0.5392, 0.2982], ["Hf", 0.7866, 0.1678, 0.7532], ["Ta", 0.7944, 0.8382, 0.4751], ["O", 0.427, 0.8266, 0.7073], ["O", 0.0957, 0.7879, 0.2705], ["O", 0.9847, 0.3229, 0.7842], ["O", 0.428, 0.7845, 0.8133], ["O", 0.9773, 0.8994, 0.7249], ["O", 0.4279, 0.8625, 0.3824], ["O", 0.5868, 0.6987, 0.7495], ["O", 0.5696, 0.4608, 0.5054], ["Hf", 0.6749, 0.271, 0.3964], ["O", 0.696, 0.7251, 0.3613], ["Ta", 0.1457, 0.32, 0.4146], ["O", 0.3372, 0.5004, 0.4043], ["O", 0.232, 0.7146, 0.5619], ["O", 0.6644, 0.7916, 0.245], ["Hf", 0.5727, 0.7435, 0.3098], ["Ta", 0.4823, 0.5176, 0.4563], ["O", 0.3431, 0.4899, 0.5005], ["O", 0.0115, 0.1811, 0.3738], ["O", 0.4213, 0.1577, 0.832], ["O", 0.7626, 0.182, 0.5668], ["Hf", 0.5925, 0.9591, 0.6599], ["O", 0.0372, 0.155, 0.5818], ["Ta", 0.6727, 0.5459, 0.347], ["O", 0.5388, 0.7813, 0.6215], ["O", 0.4935, 0.9783, 0.5261], ["O", 0.815, 0.9429, 0.9064], ["O", 0.5299, 0.164, 0.345], ["O", 0.0895, 0.4063, 0.5823], ["O", 0.9837, 0.9633, 0.4993], ["O", 0.8076, 0.8072, 0.8087], ["O", 0.6462, 0.0893, 0.8044], ["O", 0.8922, 0.6513, 0.345], ["O", 0.5978, 0.365, 0.6487], ["O", 0.5876, 0.7073, 0.4552], ["O", 0.7596, 0.769, 0.6747], ["O", 0.7419, 0.1818, 0.6741], ["Ta", 0.0494, 0.5654, 0.5771], ["O", 0.6424, 0.269, 0.4726], ["O", 0.0269, 0.5036, 0.2893], ["O", 0.8426, 0.2756, 0.357], ["O", 0.9558, 0.9261, 0.3073], ["O", 0.092, 0.4648, 0.3889], ["O", 0.7249, 0.8505, 0.5363], ["O", 0.2386, 0.9898, 0.342], ["O", 0.6883, 0.9571, 0.3264], ["O", 0.4632, 0.9647, 0.9028], ["Hf", 0.9218, 0.9872, 0.8441], ["O", 0.8458, 0.4622, 0.4201], ["O", 0.1129, 0.0209, 0.8429], ["O", 0.9645, 0.1999, 0.8701], ["Hf", 0.2814, 0.6575, 0.3936], ["Ta", 0.088, 0.0142, 0.5662], ["O", 0.678, 0.0972, 0.4167], ["O", 0.5743, 0.4443, 0.4047], ["O", 0.9857, 0.6702, 0.6081], ["Hf", 0.7828, 0.4922, 0.4877], ["O", 0.0237, 0.2484, 0.688], ["O", 0.2695, 0.9157, 0.7944], ["Ta", 0.4014, 0.9774, 0.3392], ["O", 0.8941, 0.0568, 0.778], ["Ta", 0.5505, 0.408, 0.5837], ["Hf", 0.1779, 0.0407, 0.4578], ["O", 0.1384, 0.7025, 0.3563], ["Ta", 0.8031, 0.0802, 0.3752], ["O", 0.4612, 0.0263, 0.6398], ["Ta", 0.3051, 0.8558, 0.5079], ["O", 0.2062, 0.2315, 0.7737], ["Ta", 0.3018, 0.0127, 0.6688], ["O", 0.7198, 0.3959, 0.5561], ["O", 0.3836, 0.8933, 0.2786], ["O", 0.3568, 0.6543, 0.3186], ["O", 0.82, 0.6834, 0.47], ["O", 0.1626, 0.8336, 0.6805], ["O", 0.2747, 0.7141, 0.4628], ["O", 0.213, 0.0661, 0.6219], ["Hf", 0.9108, 0.2201, 0.6201], ["O", 0.2228, 0.169, 0.5207], ["Ta", 0.4237, 0.7038, 0.7533], ["O", 0.6984, 0.9652, 0.7225], ["Ta", 0.9474, 0.492, 0.3504], ["Ta", 0.1245, 0.3246, 0.7455], ["O", 0.7382, 0.413, 0.3321], ["O", 0.4713, 0.2023, 0.5657], ["O", 0.0375, 0.9006, 0.4074], ["Hf", 0.2019, 0.337, 0.5438], ["O", 0.252, 0.2263, 0.4229], ["Ta", 0.7646, 0.3907, 0.6795], ["O", 0.2663, 0.5163, 0.7412], ["Ta", 0.7955, 0.862, 0.7435], ["Hf", 0.9521, 0.7664, 0.6668], ["O", 0.9707, 0.5395, 0.5156], ["Ta", 0.0438, 0.8456, 0.3431], ["Ta", 0.2616, 0.0813, 0.7956], ["O", 0.853, 0.5793, 0.6971], ["O", 0.7514, 0.3329, 0.7443], ["O", 0.3188, 0.9824, 0.4534], ["O", 0.9315, 0.8705, 0.6015], ["Ta", 0.7115, 0.799, 0.606], ["O", 0.3704, 0.3846, 0.5882], ["O", 0.9154, 0.4149, 0.635], ["O", 0.8146, 0.9603, 0.4235], ["O", 0.7819, 0.0007, 0.6263], ["Hf", 0.2166, 0.6845, 0.2755], ["O", 0.0775, 0.2958, 0.4769], ["O", 0.1698, 0.91, 0.5306], ["O", 0.256, 0.6392, 0.2114], ["O", 0.6626, 0.6075, 0.592], ["O", 0.335, 0.1174, 0.7255], ["Hf", 0.456, 0.9816, 0.8314], ["Ta", 0.6117, 0.1819, 0.5359], ["H", 0.1204, 0.8586, 0.2454], ["H", 0.6495, 0.718, 0.2223], ["H", 0.884, 0.8956, 0.2821], ["H", 0.2117, 0.5596, 0.1895], ["H", 0.9701, 0.2643, 0.8435], ["H", 0.8998, 0.194, 0.8955], ["H", 0.7553, 0.8513, 0.9201], ["H", 0.4868, 0.9011, 0.9186]]}, "structure_after_r2scan": {"lattice_angstrom": [[10.97, 0.0, 0.0], [-5.485, 9.5, 0.0], [0.0, 0.0, 27.078]], "sites_fractional": [["W", 0.112, 0.6132, 0.0615], ["S", 0.7779, 0.2788, 0.0036], ["S", 0.7779, 0.2786, 0.1195], ["W", 0.2785, 0.9464, 0.0611], ["S", 0.945, 0.6125, 0.0037], ["S", 0.9455, 0.6123, 0.1198], ["W", 0.1112, 0.1125, 0.0616], ["S", 0.7777, 0.7781, 0.0045], ["S", 0.7784, 0.7787, 0.1198], ["W", 0.2787, 0.4457, 0.0615], ["S", 0.9441, 0.1118, 0.0037], ["S", 0.9448, 0.1123, 0.1198], ["W", 0.4446, 0.7792, 0.0617], ["S", 0.1115, 0.4455, 0.0037], ["S", 0.1109, 0.445, 0.1188], ["W", 0.4449, 0.279, 0.0617], ["S", 0.111, 0.9458, 0.0035], ["S", 0.1121, 0.946, 0.1195], ["W", 0.6111, 0.6117, 0.062], ["S", 0.2782, 0.2789, 0.0036], ["S", 0.278, 0.279, 0.1196], ["W", 0.7782, 0.9458, 0.062], ["S", 0.4452, 0.6125, 0.0038], ["S", 0.4449, 0.6126, 0.1197], ["W", 0.6111, 0.1122, 0.0616], ["S", 0.2786, 0.7794, 0.0033], ["S", 0.2783, 0.781, 0.1191], ["W", 0.7784, 0.4458, 0.0617], ["S", 0.4453, 0.1134, 0.0035], ["S", 0.4446, 0.112, 0.1196], ["W", 0.9452, 0.7787, 0.0618], ["S", 0.6116, 0.4457, 0.0038], ["S", 0.6117, 0.4453, 0.1199], ["W", 0.9442, 0.2781, 0.0615], ["S", 0.6121, 0.9456, 0.004], ["S", 0.6111, 0.9457, 0.1198], ["O", 0.5682, 0.5455, 0.2978], ["Hf", 0.8061, 0.1854, 0.7502], ["Ta", 0.8083, 0.8478, 0.4768], ["O", 0.4325, 0.88, 0.7051], ["O", 0.1111, 0.792, 0.2703], ["O", 0.0048, 0.3296, 0.7865], ["O", 0.4458, 0.812, 0.8085], ["O", 0.9908, 0.9251, 0.7213], ["O", 0.4392, 0.8699, 0.3817], ["O", 0.5867, 0.7207, 0.7422], ["O", 0.5833, 0.4676, 0.5057], ["Hf", 0.6906, 0.2779, 0.3964], ["O", 0.7102, 0.7322, 0.3603], ["Ta", 0.1594, 0.3273, 0.4167], ["O", 0.3497, 0.5079, 0.405], ["O", 0.2497, 0.7261, 0.5621], ["O", 0.6825, 0.8013, 0.2452], ["Hf", 0.5869, 0.7492, 0.309], ["Ta", 0.4947, 0.5204, 0.4561], ["O", 0.3562, 0.4954, 0.5008], ["O", 0.0261, 0.1876, 0.3759], ["O", 0.4274, 0.1762, 0.8277], ["O", 0.7755, 0.1939, 0.5688], ["Hf", 0.6137, 0.9882, 0.6542], ["O", 0.0676, 0.1669, 0.5896], ["Ta", 0.6875, 0.5527, 0.3462], ["O", 0.5505, 0.7964, 0.6252], ["O", 0.5117, 0.9897, 0.5253], ["O", 0.7994, 0.9246, 0.9027], ["O", 0.5499, 0.1728, 0.3437], ["O", 0.0999, 0.4129, 0.5798], ["O", 0.996, 0.9728, 0.5015], ["O", 0.8134, 0.8075, 0.8026], ["O", 0.6536, 0.1122, 0.7972], ["O", 0.9072, 0.6584, 0.3449], ["O", 0.6152, 0.3789, 0.6485], ["O", 0.6027, 0.7095, 0.4542], ["O", 0.7739, 0.7819, 0.6724], ["O", 0.7582, 0.2022, 0.6719], ["Ta", 0.0652, 0.5786, 0.5758], ["O", 0.6581, 0.2776, 0.4728], ["O", 0.0408, 0.5088, 0.2896], ["O", 0.8578, 0.2822, 0.357], ["O", 0.9761, 0.9342, 0.3088], ["O", 0.1054, 0.4721, 0.3905], ["O", 0.727, 0.8608, 0.5352], ["O", 0.2594, 0.9933, 0.3407], ["O", 0.6979, 0.9629, 0.3273], ["O", 0.4962, 0.9896, 0.8993], ["Hf", 0.9178, 0.9818, 0.8426], ["O", 0.8592, 0.4709, 0.42], ["O", 0.1151, 0.0341, 0.8378], ["O", 0.9507, 0.1886, 0.8711], ["Hf", 0.2952, 0.6645, 0.3939], ["Ta", 0.1053, 0.0183, 0.5692], ["O", 0.6942, 0.1047, 0.4174], ["O", 0.5893, 0.4518, 0.4042], ["O", 0.0038, 0.6883, 0.6044], ["Hf", 0.7983, 0.502, 0.4877], ["O", 0.0325, 0.269, 0.6899], ["O", 0.2763, 0.9275, 0.7956], ["Ta", 0.4237, 0.9855, 0.3361], ["O", 0.8895, 0.0588, 0.7792], ["Ta", 0.5646, 0.418, 0.5843], ["Hf", 0.1921, 0.0476, 0.4599], ["O", 0.1502, 0.707, 0.3565], ["Ta", 0.8173, 0.0856, 0.3756], ["O", 0.4699, 0.0345, 0.6305], ["Ta", 0.3235, 0.8677, 0.5071], ["O", 0.2274, 0.2524, 0.7672], ["Ta", 0.3159, 0.9743, 0.6751], ["O", 0.736, 0.4076, 0.5566], ["O", 0.4011, 0.8952, 0.2762], ["O", 0.3695, 0.6586, 0.3195], ["O", 0.8371, 0.6945, 0.4731], ["O", 0.1596, 0.803, 0.6892], ["O", 0.2906, 0.7245, 0.4627], ["O", 0.1951, 0.0025, 0.6279], ["Hf", 0.931, 0.2354, 0.6194], ["O", 0.2354, 0.1737, 0.5236], ["Ta", 0.4326, 0.7391, 0.7474], ["O", 0.7075, 0.981, 0.7186], ["Ta", 0.9624, 0.4987, 0.3507], ["Ta", 0.146, 0.3524, 0.7447], ["O", 0.7543, 0.4205, 0.3318], ["O", 0.4829, 0.2164, 0.5634], ["O", 0.0584, 0.9085, 0.4078], ["Hf", 0.2181, 0.3439, 0.545], ["O", 0.2698, 0.2378, 0.4265], ["Ta", 0.7896, 0.4165, 0.6778], ["O", 0.2766, 0.5507, 0.7404], ["Ta", 0.8039, 0.8745, 0.7395], ["Hf", 0.9787, 0.7945, 0.6629], ["O", 0.9883, 0.5506, 0.5139], ["Ta", 0.0634, 0.8511, 0.3438], ["Ta", 0.2661, 0.0925, 0.7916], ["O", 0.8654, 0.6042, 0.692], ["O", 0.7932, 0.3642, 0.7421], ["O", 0.338, 0.996, 0.4536], ["O", 0.9326, 0.877, 0.5967], ["Ta", 0.7194, 0.8088, 0.6051], ["O", 0.3845, 0.3949, 0.5901], ["O", 0.9388, 0.4364, 0.6341], ["O", 0.8276, 0.9628, 0.4228], ["O", 0.7996, 0.016, 0.6239], ["Hf", 0.2307, 0.6871, 0.2751], ["O", 0.0881, 0.2991, 0.4786], ["O", 0.1832, 0.9173, 0.5282], ["O", 0.265, 0.6267, 0.2129], ["O", 0.6711, 0.6193, 0.5904], ["O", 0.3387, 0.1066, 0.7215], ["Hf", 0.4706, 0.0076, 0.8292], ["Ta", 0.6252, 0.193, 0.5364], ["H", 0.1375, 0.8647, 0.2458], ["H", 0.6708, 0.736, 0.2195], ["H", 0.9124, 0.9097, 0.281], ["H", 0.2163, 0.5411, 0.194], ["H", 0.9721, 0.2616, 0.8459], ["H", 0.875, 0.1795, 0.892], ["H", 0.7431, 0.8318, 0.9163], ["H", 0.5516, 0.9525, 0.9135]]}, "definitions": "The barrier for holes is the channel's valence edge less the insulator's, and that for electrons is the insulator's conduction edge less the channel's. By our own rule, the glass's valence edge passes over one filled level for every 20 anions, which in oxides usually puts it 0.2 to 0.7 eV under the highest, and with nitrogen can put it further. Its conduction edge passes over up to as many empty levels that are spread over fewer than ten atoms.", "run_times": ["r²SCAN and HSE06 on the channel in our DFT code, 2 runs (3 to 12 atoms): 22 to 28 s each on 16 vCPUs (AMD EPYC, Intel Xeon).", "melt, quench and vibrations of the glass with PET-MAD, 6 runs (99 atoms): 2,014 to 2,420 s each on 4 vCPUs (AMD EPYC).", "r²SCAN relaxation of the glass in our DFT code, 6 runs (99 atoms): 110 to 450 s each on 16 vCPUs (AMD EPYC, Intel Xeon).", "levels of the glass in our DFT code, once with HSE06 and twice with dielectric-dependent PBE0, 6 runs (99 atoms): 310 to 580 s each on 16 vCPUs (AMD EPYC, Intel Xeon).", "melt and quench of the film with PET-MAD, 16 runs (121 atoms): 1,759 to 2,041 s each on 4 vCPUs (AMD EPYC).", "relaxation of the sheet on the film with PET-MAD and D3, 16 runs (157 atoms): 430 to 992 s each on 4 vCPUs (AMD EPYC).", "r²SCAN+rVV10 relaxation of the stack in our DFT code, 16 runs (157 atoms): 80 to 158 s each on 16 vCPUs (AMD EPYC, Intel Xeon)."]}